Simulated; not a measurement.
{"film": "hydrogenated amorphous silicon carbonitride (SiCN:H) with 39% H", "guest": "Ti", "charge": "+1", "method": "Plane-wave PAW DFT in our DFT code, at Γ, in fixed periodic cells with one added atom of the guest. Many starts were proposed by a learned potential, and r²SCAN found every structure here, with a cutoff of 330 eV, coarse grids and a held total spin. Energies are single points at those structures, with a free spin and the program's search for lower electronic states, in r²SCAN, r²SCAN+rVV10 and PBEsol at 570 eV, and in HSE06 and DD-PBE0 at 510 eV. (The cutoffs are smooth, and the program's warnings quote their upper ends, 10% higher.) Another method may prefer another site, spin or path than r²SCAN's. DD-PBE0 is PBE0 with 1/ε∞ of exact exchange, here 0.3. A full shell with a wide gap was tested for a magnetic state only in r²SCAN. There is no spin–orbit coupling, and no thermal or zero-point term. A cell's highest filled and lowest empty Kohn–Sham levels are given where they lie at the guest, shifted for its images, which can put them outside the gap.", "cells": "The film is modelled by 5 periodic cells, with no surface, which were chosen from 12 for a low energy and a wide gap. Each was built from chosen groups, with no dangling bond, by Wooten, Winer and Weaire's bond switching on our own rough springs, at a chosen 1.9 g/cm³, so its chemistry is assumed, and a deposited film has more defects. The learned potential PET-MAD-S 1.6 then relaxed each, with or without a brief anneal, and kept whichever of 50 or more local disturbances lowered it, and r²SCAN+rVV10 relaxed it to zero stress. This record uses 4 of them.", "check_against_measurements": "This film and charge haven't been checked. In the method's main check, which it missed, singly charged ions' barriers in SiO₂ and As₂Se₃ were about a quarter too low. Six looser comparisons were from 56% too low to 31% too high, and four disputed or doubtful measurements were missed by factors of 2 to 9.", "known_errors": "Cells' barriers scatter by a median 21% of their mean. A missed chain leaves a barrier too high, and a missed site too low. Searched twice as hard from another seed, 11 barriers under 2.8 eV moved by a mean of 7% (37% at worst). Higher ones are usually too high: 11 moved by a mean of 12% (39% at worst), mostly downwards. The RPA, at r²SCAN's structures, differed from 113 full shells' barriers by a mean of 4%, and VASP's r²SCAN from 14 barriers by 1%. In cells four times as large, 9 barriers at charge +1 moved by a mean of 1.4%, and 3 other saddles weren't found again. Real films have rarer and deeper traps, and other defects, than a few small cells do.", "film_alone": {"atoms_in_a_cell": {"Si": 36, "N": 22, "C": 28, "H": 54}, "density_g_per_cm3": 1.89, "r²SCAN_permittivity_at_Γ_as_a_median_of_three_cells": {"static": 4.92, "optical": 3.31}, "gap_at_Γ_eV": {"r²SCAN": 4.04, "r²SCAN+rVV10": 3.95, "PBEsol": 3.52, "HSE06": 4.76, "DD-PBE0": 5.89}}, "definitions": "A cell's barrier is the highest top on the lowest chain of hops found that takes the guest from its lowest site to a site at least 10 Å away, and counts from the lowest site. The search, in r²SCAN, pulled the guest from the low sites in many directions, ran elastic bands between some of them, converged the saddles that mattered, and relaxed to both sides of each. The other methods were run only at the first site and r²SCAN's one or two highest tops, so they can miss their own highest. It's that atom's own barrier, with no field and no other defect. The charge is the whole cell's, and the barrier has no correction for its images. The film's strain energy is that of its atoms as they stand, with the guest taken away, over the untouched film. Its lasting change compares the last site with the first, each emptied and relaxed. Two of the film's atoms count as bonded up to 0.33 Å over their covalent radii's sum, unless both are Si, Ge, B or P and they share two or more N, O or C neighbours. A bond is listed as broken or made only if their distance also changes by over 0.5 Å, and a metal's contacts with metals, Si or Ge aren't listed.", "this_charge's_mean_energy_over_the_stablest_at_mid-gap_eV": {"r²SCAN": 0.06, "HSE06": 0.0}, "mean_barrier_eV": {"r²SCAN": 3.41, "r²SCAN+rVV10": 3.41, "PBEsol": 3.26, "HSE06": 3.47, "DD-PBE0": 3.55}, "methods_spread_percent_of_r²SCAN's": 9, "methods_agree_on_the_cells'_order": true, "rates": {"about": "log₁₀ of the rate a second of such a move, from each method's mean barrier, with an assumed prefactor of 10¹³ a second, no field, and the film and the charge unchanged. An error of 0.2 eV is 1.5 powers of ten at 400 °C.", "100 °C": {"r²SCAN": -33.1, "r²SCAN+rVV10": -33.1, "PBEsol": -31.0, "HSE06": -33.9, "DD-PBE0": -34.9, "r²SCAN's_slowest_and_fastest_cells": [-41.4, -26.8]}, "400 °C": {"r²SCAN": -12.5, "r²SCAN+rVV10": -12.5, "PBEsol": -11.4, "HSE06": -13.0, "DD-PBE0": -13.6, "r²SCAN's_slowest_and_fastest_cells": [-17.2, -9.0]}}, "by_cell": {"cell 1": {"search": "12 paths that a learned potential proposed, 540 pulls (101 of them drawing together atoms of the film that had lost a bond) and 20 bands met 287 sites and 73 converged saddles, in 32,031 force calls, of which the last 7,736 gained little or nothing.", "barrier_eV": {"r²SCAN": 2.94, "r²SCAN+rVV10": 2.95, "PBEsol": 3.04, "HSE06": 2.82, "DD-PBE0": 2.85}, "r²SCAN": {"lowest_site": {"film's_bonds_changed": {"broken": {"Si–C": 1, "N–H": 1}, "made": {"Si–H": 1}}, "neighbours_Å": "H 1.88, N 2.03, H 2.13, C 2.17, N 2.39, N 2.45, N 2.65", "guest's_Bader_charge_e": 1.73, "cell's_moment_μB": 1.0, "guest's_Hirshfeld_moment_μB": 0.91, "highest_filled_level": {"over_the_film's_valence_edge_eV": 0.56, "share_on_the_guest": 0.75}, "lowest_empty_level": {"over_the_film's_valence_edge_eV": 2.12, "share_on_the_guest": 0.67}, "film's_strain_energy_eV": 5.77, "atoms_within_3.6_Å_of_the_guest_xyz": "H -1.19 0.68 -1.29; N 1.93 0.48 0.41; H -1.07 1.49 1.09; C -0.13 -1.50 -1.56; N 1.01 1.16 -1.83; N -2.28 -0.83 0.29; N 0.96 -1.65 1.85; H 0.87 -2.30 1.06; H 0.77 -2.14 -1.46; H -2.07 -1.82 0.17; Si 0.43 -0.19 -2.77; Si -2.52 -0.06 -1.26; H -0.88 -0.15 2.69; Si 2.35 -0.57 1.68; Si 2.37 1.60 -0.83; H 0.52 1.97 -2.19; H 1.17 3.36 0.36"}, "highest_top": {"distance_from_the_lowest_site_Å": 8.3, "film's_bonds_changed_since_then": {"broken": {"Si–H": 1}, "made": {"Si–C": 1, "N–H": 1}}, "neighbours_Å": "H 1.98, H 2.08, N 2.28, C 2.49, N 2.60, Si 2.78", "guest's_Bader_charge_e": 1.11, "cell's_moment_μB": 3.0, "guest's_Hirshfeld_moment_μB": 2.22, "highest_filled_level": {"over_the_film's_valence_edge_eV": 1.47, "share_on_the_guest": 0.77}, "lowest_empty_level": {"over_the_film's_valence_edge_eV": 2.63, "share_on_the_guest": 0.49}, "film's_strain_energy_eV": 0.92, "atoms_within_3.6_Å_of_the_guest_xyz": "H -1.42 0.04 -1.38; H -1.87 0.89 0.19; N 1.87 -0.08 -1.30; N -1.16 -0.79 -1.97; C 0.66 -2.40 -0.16; N -0.14 -0.92 2.43; C -2.30 0.61 1.19; Si 2.30 -1.49 -0.32; Si -0.41 -2.36 1.42; H 2.48 0.72 -1.14; Si -0.27 -2.28 -1.79; Si -1.15 0.50 2.65; H -2.88 -0.31 1.07; H 2.93 -1.05 0.94; N -0.16 1.90 2.79; H -2.98 1.45 1.36"}, "hops": [{"top_eV": 2.59, "neighbours_at_the_top_Å": "H 1.89, H 1.98, N 2.11, N 2.21, H 2.23, H 2.30", "next_site_eV": 1.18, "neighbours_there_Å": "H 1.73, N 1.98, H 2.13, N 2.28, N 2.32, H 2.36", "guest_moves_Å": 1.5, "film's_largest_move_Å": 1.6}, {"top_eV": 2.82, "neighbours_at_the_top_Å": "H 1.69, N 1.83, H 2.16, H 2.20", "next_site_eV": 0.58, "neighbours_there_Å": "H 1.72, N 1.99, H 2.11, N 2.14, H 2.32, N 2.41", "guest_moves_Å": 4.1, "film's_largest_move_Å": 5.3}, {"top_eV": 2.33, "neighbours_at_the_top_Å": "H 1.86, H 2.14, N 2.16, H 2.32, N 2.33, H 2.36, N 2.82", "next_site_eV": 1.51, "neighbours_there_Å": "H 2.11, H 2.20, N 2.24, N 2.31, H 2.36, N 2.44", "guest_moves_Å": 0.2, "film's_largest_move_Å": 2.4}, {"top_eV": 2.8, "neighbours_at_the_top_Å": "H 2.06, N 2.19, Si 2.36, C 2.43, N 2.53", "next_site_eV": 2.56, "neighbours_there_Å": "H 2.18, H 2.28, N 2.29, N 2.41, C 2.45, N 2.52, Si 2.55", "guest_moves_Å": 3.3, "film's_largest_move_Å": 1.1, "lesser_sites_passed": 1}, {"top_eV": 2.94, "neighbours_at_the_top_Å": "H 1.98, H 2.08, N 2.28, C 2.49, N 2.60, Si 2.78", "next_site_eV": 1.97, "neighbours_there_Å": "C 2.06, N 2.12, N 2.25, Si 2.67", "guest_moves_Å": 1.2, "film's_largest_move_Å": 2.4, "lesser_sites_passed": 2}, {"top_eV": 2.38, "top_is": "a site with next to no barrier beside it", "neighbours_at_the_top_Å": "H 2.11, N 2.29, H 2.30, N 2.76", "next_site_eV": 2.28, "neighbours_there_Å": "H 1.99, H 2.26, N 2.41, N 2.47", "guest_moves_Å": 2.1, "film's_largest_move_Å": 3.6, "lesser_sites_passed": 3}], "film's_bonds_changed_at_the_end": {"broken": {"Si–H": 1}, "made": {"Si–C": 1, "N–H": 1}}, "lasting_change_in_the_film_eV": -2.71}}, "cell 2": {"search": "7 paths that a learned potential proposed, 241 pulls (42 of them drawing together atoms of the film that had lost a bond) and 10 bands met 133 sites and 32 converged saddles, in 12,781 force calls, of which the last 7,426 gained little or nothing.", "barrier_eV": {"r²SCAN": 4.03, "r²SCAN+rVV10": 4.0, "PBEsol": 3.64, "HSE06": 4.52, "DD-PBE0": 4.71}, "r²SCAN": {"lowest_site": {"film's_bonds_changed": {"broken": {"Si–N": 1, "C–H": 1}, "made": {"Si–H": 1}}, "neighbours_Å": "N 1.94, N 2.10, C 2.13, N 2.14, N 2.40, C 2.71", "guest's_Bader_charge_e": 1.82, "cell's_moment_μB": 1.0, "guest's_Hirshfeld_moment_μB": 0.82, "highest_filled_level": {"over_the_film's_valence_edge_eV": 0.83, "share_on_the_guest": 0.74}, "lowest_empty_level": {"over_the_film's_valence_edge_eV": 2.13, "share_on_the_guest": 0.69}, "film's_strain_energy_eV": 5.42, "atoms_within_3.6_Å_of_the_guest_xyz": "N 0.57 1.85 0.17; N 0.54 0.08 -2.03; C -0.29 -1.81 1.08; N -2.07 0.41 -0.39; N 2.35 -0.51 0.10; H -2.57 -0.47 -0.25; H 0.06 -0.59 -2.63; C -0.83 0.83 2.44; Si 0.69 1.88 1.85; H -1.29 -2.24 0.94; Si 2.18 -0.47 -1.63; H 0.45 -2.59 0.89; H 2.32 -1.47 0.45; Si -2.28 1.30 1.23; Si -0.25 -0.99 2.72; H -1.32 -2.08 -1.61; Si 0.24 1.74 -2.63; N -1.26 2.34 -2.04; N 2.31 1.30 2.24; Si -2.65 1.33 -1.84; Si 1.31 3.21 -0.55; H -1.49 3.23 0.13; H 2.24 -1.88 -2.07"}, "highest_top": {"distance_from_the_lowest_site_Å": 2.9, "film's_bonds_changed_since_then": {"broken": {"Si–H": 1, "N–H": 2}, "made": {"Si–N": 1, "C–H": 1}}, "neighbours_Å": "H 1.71, N 1.86, N 1.88, H 2.05, H 2.15, H 2.24", "guest's_Bader_charge_e": 1.96, "cell's_moment_μB": 1.0, "guest's_Hirshfeld_moment_μB": 0.07, "lowest_empty_level": {"over_the_film's_valence_edge_eV": 0.38, "share_on_the_guest": 0.12}, "film's_strain_energy_eV": 10.13, "atoms_within_3.6_Å_of_the_guest_xyz": "H 0.18 -0.85 -1.47; N 0.89 -0.63 1.50; N 0.78 1.65 -0.42; H -0.85 -1.64 0.88; H -1.83 0.93 -0.64; H -2.14 -0.64 0.24; C -2.18 0.46 0.29; H -0.13 -2.70 0.67; Si 1.20 0.65 2.63; Si -1.93 1.34 2.00; N -0.39 1.26 2.81; Si 1.96 -2.02 1.45; Si 0.14 2.72 -1.65; H 1.06 -2.96 -0.61; C 0.89 -3.12 0.46; Si 1.88 2.64 0.65; H -3.25 0.67 0.21; H 3.16 -1.05 -0.44; N 2.54 1.47 1.76"}, "hops": [{"top_eV": 3.01, "neighbours_at_the_top_Å": "N 1.91, H 1.98, H 2.00, C 2.05, N 2.28, H 2.48", "next_site_eV": 1.38, "neighbours_there_Å": "H 1.74, N 1.86, H 2.08, N 2.15, H 2.40, H 2.42", "guest_moves_Å": 3.2, "film's_largest_move_Å": 3.0, "lesser_sites_passed": 6}, {"top_eV": 4.03, "neighbours_at_the_top_Å": "H 1.71, N 1.86, N 1.88, H 2.05, H 2.15, H 2.24", "next_site_eV": 1.64, "neighbours_there_Å": "N 1.86, N 1.88, H 2.01, H 2.12, H 2.18", "guest_moves_Å": 0.3, "film's_largest_move_Å": 4.0}, {"top_eV": 3.05, "neighbours_at_the_top_Å": "H 1.75, N 1.89, H 2.17, N 2.46, N 2.65", "next_site_eV": 1.58, "neighbours_there_Å": "H 1.75, N 2.00, N 2.18, C 2.34", "guest_moves_Å": 4.2, "film's_largest_move_Å": 5.3, "lesser_sites_passed": 5}, {"top_eV": 3.74, "neighbours_at_the_top_Å": "H 1.76, N 1.86, C 2.11, C 2.28", "next_site_eV": 2.21, "neighbours_there_Å": "C 2.15, N 2.32, Si 2.35, N 2.48, C 2.50, Si 2.58", "guest_moves_Å": 1.6, "film's_largest_move_Å": 3.8, "lesser_sites_passed": 5}, {"top_eV": 3.29, "neighbours_at_the_top_Å": "N 2.08, N 2.19, C 2.31, C 2.31, Si 2.35", "next_site_eV": 2.31, "neighbours_there_Å": "C 2.14, N 2.29, Si 2.35, N 2.49, C 2.52, Si 2.58", "guest_moves_Å": 0.1, "film's_largest_move_Å": 0.9, "lesser_sites_passed": 6}, {"top_eV": 3.35, "neighbours_at_the_top_Å": "H 2.00, C 2.09, H 2.19, N 2.34, N 2.59", "next_site_eV": 2.56, "neighbours_there_Å": "N 2.15, C 2.22, N 2.34, N 2.35, H 2.43", "guest_moves_Å": 2.6, "film's_largest_move_Å": 2.2, "lesser_sites_passed": 4}], "film's_bonds_changed_at_the_end": {"broken": {"Si–H": 1, "Si–C": 1}, "made": {"Si–N": 1, "C–H": 1}}, "lasting_change_in_the_film_eV": -3.15}}, "cell 3": {"search": "7 paths that a learned potential proposed, 405 pulls (114 of them drawing together atoms of the film that had lost a bond) and 13 bands met 236 sites and 59 converged saddles, in 20,971 force calls, of which the last 7,775 gained little or nothing.", "barrier_eV": {"r²SCAN": 3.59, "r²SCAN+rVV10": 3.59, "PBEsol": 3.2, "HSE06": 3.53, "DD-PBE0": 3.58}, "r²SCAN": {"lowest_site": {"film's_bonds_changed": {"broken": {"Si–N": 1, "N–H": 1}, "made": {"Si–N": 1}}, "neighbours_Å": "H 1.78, N 2.00, H 2.07, N 2.11, N 2.37, N 2.48, N 2.65", "guest's_Bader_charge_e": 1.73, "cell's_moment_μB": 1.0, "guest's_Hirshfeld_moment_μB": 0.85, "highest_filled_level": {"over_the_film's_valence_edge_eV": 0.89, "share_on_the_guest": 0.73}, "lowest_empty_level": {"over_the_film's_valence_edge_eV": 2.71, "share_on_the_guest": 0.61}, "film's_strain_energy_eV": 6.79, "atoms_within_3.6_Å_of_the_guest_xyz": "H -0.03 1.74 -0.38; N 0.58 0.33 1.88; H 2.04 0.33 0.07; N -0.96 -1.80 -0.55; N 1.07 -0.78 -1.96; N -1.31 0.25 -2.09; N -2.02 -0.42 1.66; Si 0.45 -2.32 -1.27; Si 2.07 0.94 1.47; Si -2.21 -1.09 -1.48; Si -0.87 0.60 2.69; H 2.08 -0.68 -2.03; H -1.77 1.15 -2.17; Si 0.03 0.06 -3.17; H 1.54 -2.87 -0.43; H -2.35 2.28 0.40; H 1.33 2.99 0.85; H -0.92 2.91 1.81; Si -3.47 0.19 0.80"}, "highest_top": {"distance_from_the_lowest_site_Å": 3.7, "film's_bonds_changed_since_then": {"broken": {"Si–H": 2, "Si–N": 1}, "made": {"Si–H": 2, "Si–N": 1, "N–H": 1}}, "neighbours_Å": "H 1.80, N 1.96, H 2.06, N 2.23, H 2.24, N 2.36, C 2.91", "guest's_Bader_charge_e": 1.33, "cell's_moment_μB": 1.0, "guest's_Hirshfeld_moment_μB": 1.05, "highest_filled_level": {"over_the_film's_valence_edge_eV": 1.26, "share_on_the_guest": 0.27}, "lowest_empty_level": {"over_the_film's_valence_edge_eV": 2.2, "share_on_the_guest": 0.49}, "film's_strain_energy_eV": 2.66, "atoms_within_3.6_Å_of_the_guest_xyz": "H 0.66 1.26 1.11; N 0.42 1.92 -0.02; H -1.16 0.35 1.66; N 1.21 -0.32 -1.85; H 1.22 -1.68 0.85; N -1.06 -1.65 -1.31; Si 0.67 -1.98 -1.65; H 2.19 -0.12 -1.70; Si -2.19 -0.27 -1.69; C 1.33 -2.44 0.04; Si -0.95 2.52 -1.05; C -1.25 1.21 -2.33; H -2.80 0.38 0.69; Si 0.37 0.63 -3.14; Si -1.03 1.33 2.81; C -3.28 0.08 -0.23; Si 1.90 2.81 0.21; H 2.92 1.79 0.53; H 0.85 -3.34 0.42; H 2.41 -2.63 0.02"}, "hops": [{"top_eV": 2.51, "top_is": "the highest point of a pull or a band, as no saddle converged", "neighbours_at_the_top_Å": "H 1.68, H 1.88, N 1.99, H 2.05, N 2.11, H 2.22, N 2.85", "next_site_eV": 0.26, "neighbours_there_Å": "H 1.76, N 1.98, H 2.06, N 2.09, N 2.33, N 2.46, N 2.65", "guest_moves_Å": 0.3, "film's_largest_move_Å": 2.4, "lesser_sites_passed": 1}, {"top_eV": 2.52, "neighbours_at_the_top_Å": "H 1.75, N 1.98, H 2.00, H 2.03, N 2.17, H 2.36, N 2.41", "next_site_eV": 1.02, "neighbours_there_Å": "H 1.73, N 1.91, H 1.97, N 2.17, H 2.26, H 2.48", "guest_moves_Å": 3.0, "film's_largest_move_Å": 2.2, "lesser_sites_passed": 2}, {"top_eV": 1.89, "neighbours_at_the_top_Å": "H 1.73, H 1.79, N 1.88, N 2.14, H 2.43", "next_site_eV": 0.93, "neighbours_there_Å": "H 1.71, N 1.88, H 2.03, N 2.20, N 2.51", "guest_moves_Å": 0.7, "film's_largest_move_Å": 2.3, "lesser_sites_passed": 1}, {"top_eV": 3.59, "top_is": "the highest point of a pull or a band, as no saddle converged", "neighbours_at_the_top_Å": "H 1.80, N 1.96, H 2.06, N 2.23, H 2.24, N 2.36, C 2.91", "next_site_eV": 2.01, "neighbours_there_Å": "H 2.03, H 2.14, N 2.16, N 2.28, N 2.44", "guest_moves_Å": 0.2, "film's_largest_move_Å": 3.1}, {"top_eV": 2.86, "neighbours_at_the_top_Å": "H 1.84, H 2.10, H 2.15, N 2.21", "next_site_eV": 2.01, "neighbours_there_Å": "H 1.72, H 1.89, H 1.97, H 1.97, H 1.98, H 2.37, N 2.69", "guest_moves_Å": 2.7, "film's_largest_move_Å": 1.4, "lesser_sites_passed": 1}, {"top_eV": 3.29, "neighbours_at_the_top_Å": "H 1.72, H 1.80, H 1.96, H 2.21, H 2.26, Si 2.30, C 2.46, N 2.87", "next_site_eV": 2.22, "neighbours_there_Å": "H 1.76, H 2.08, N 2.20, N 2.28, Si 2.58", "guest_moves_Å": 5.3, "film's_largest_move_Å": 1.4, "lesser_sites_passed": 6}], "film's_bonds_changed_at_the_end": {"broken": {"Si–H": 3, "Si–N": 1}, "made": {"Si–H": 2, "Si–N": 1, "N–H": 1}}, "lasting_change_in_the_film_eV": -1.19}}, "cell 4": {"search": "9 paths that a learned potential proposed, 310 pulls (28 of them drawing together atoms of the film that had lost a bond) and 11 bands met 178 sites and 55 converged saddles, in 17,577 force calls, of which the last 7,673 gained little or nothing.", "barrier_eV": {"r²SCAN": 3.08, "r²SCAN+rVV10": 3.09, "PBEsol": 3.16, "HSE06": 3.02, "DD-PBE0": 3.08}, "r²SCAN": {"lowest_site": {"film's_bonds_changed": {"broken": {"N–H": 1}, "made": {"Si–H": 1}}, "neighbours_Å": "H 1.80, N 1.98, H 2.00, H 2.07, N 2.17, H 2.25, N 2.29", "guest's_Bader_charge_e": 1.72, "cell's_moment_μB": 1.0, "guest's_Hirshfeld_moment_μB": 0.82, "highest_filled_level": {"over_the_film's_valence_edge_eV": 0.23, "share_on_the_guest": 0.66}, "lowest_empty_level": {"over_the_film's_valence_edge_eV": 1.82, "share_on_the_guest": 0.64}, "film's_strain_energy_eV": 5.24, "atoms_within_3.6_Å_of_the_guest_xyz": "H -0.38 0.25 -1.74; N 1.26 -1.52 -0.17; H 0.48 1.73 0.89; H -1.46 1.45 -0.19; N -1.90 -0.93 -0.52; H 1.40 1.36 -1.11; N -0.75 -1.16 1.83; Si -2.70 0.57 0.12; Si 1.88 -1.13 -1.73; C 2.10 0.74 -1.70; H 2.61 -0.21 1.07; Si -1.69 -2.22 0.69; Si -1.26 -1.13 -2.34; Si 1.15 1.43 2.27; C 2.14 -0.11 2.04; Si 0.94 -1.56 2.42; Si 1.06 -3.17 0.27; C 0.54 -1.92 -2.71; Si -1.58 0.01 3.01; H 3.08 0.96 -1.29; N -0.66 -3.48 0.16; H 2.04 1.14 -2.71"}, "highest_top": {"distance_from_the_lowest_site_Å": 9.8, "film's_bonds_changed_since_then": {"broken": {"Si–H": 1}, "made": {"N–H": 1}}, "neighbours_Å": "H 1.85, H 1.86, H 2.07, H 2.10, H 2.31, H 2.50", "guest's_Bader_charge_e": 1.11, "cell's_moment_μB": 1.0, "guest's_Hirshfeld_moment_μB": 0.97, "highest_filled_level": {"over_the_film's_valence_edge_eV": 1.32, "share_on_the_guest": 0.47}, "lowest_empty_level": {"over_the_film's_valence_edge_eV": 2.31, "share_on_the_guest": 0.48}, "film's_strain_energy_eV": 0.59, "atoms_within_3.6_Å_of_the_guest_xyz": "H -1.43 0.07 1.17; H 1.64 0.25 0.84; H 0.86 -0.77 -1.72; H -1.03 -0.86 -1.62; H -1.09 1.44 -1.44; C -0.08 -1.29 -2.00; H 0.71 -2.07 1.20; Si -0.71 -0.49 2.47; C 0.22 -2.07 2.19; C -0.67 2.42 -1.73; Si 1.88 0.49 2.35; H 2.99 0.91 -0.03; H 0.28 2.25 -2.23; N 0.90 3.00 0.66; N 0.36 0.67 3.16; H -0.16 -1.13 -3.08; H 1.64 2.88 -0.03; H -3.44 -0.40 -0.21; Si -0.55 3.48 -0.14; H -2.64 2.37 0.23; Si -0.02 -3.16 -1.71"}, "hops": [{"top_eV": 2.95, "neighbours_at_the_top_Å": "H 1.66, H 1.81, H 2.02, H 2.25, H 2.27", "next_site_eV": 1.35, "neighbours_there_Å": "H 1.76, H 1.90, C 2.01, N 2.11, H 2.27", "guest_moves_Å": 3.4, "film's_largest_move_Å": 4.8, "lesser_sites_passed": 4}, {"top_eV": 2.14, "neighbours_at_the_top_Å": "H 1.73, H 1.86, H 1.88, N 2.00, H 2.26, N 2.90", "next_site_eV": 0.28, "neighbours_there_Å": "H 1.77, N 2.05, H 2.08, N 2.22, N 2.27, N 2.46", "guest_moves_Å": 2.6, "film's_largest_move_Å": 3.4}, {"top_eV": 2.57, "neighbours_at_the_top_Å": "H 1.78, H 1.92, N 2.28, N 2.37, N 2.55", "next_site_eV": 1.31, "neighbours_there_Å": "H 1.94, N 2.28, N 2.30, N 2.44, N 2.54", "guest_moves_Å": 0.3, "film's_largest_move_Å": 4.0}, {"top_eV": 2.75, "neighbours_at_the_top_Å": "H 1.89, H 2.00, H 2.16, N 2.24, H 2.27, H 2.41", "next_site_eV": 1.91, "neighbours_there_Å": "H 1.98, N 2.29, H 2.30, H 2.32, N 2.34, H 2.43", "guest_moves_Å": 5.1, "film's_largest_move_Å": 1.4, "lesser_sites_passed": 5}, {"top_eV": 2.36, "top_is": "the highest point of a pull or a band, as no saddle converged", "neighbours_at_the_top_Å": "H 1.90, H 2.13, H 2.20, H 2.22, N 2.27", "next_site_eV": 1.73, "neighbours_there_Å": "H 1.91, H 1.94, H 2.28, N 2.31, N 2.31, Si 2.56", "guest_moves_Å": 2.5, "film's_largest_move_Å": 1.3}, {"top_eV": 3.08, "neighbours_at_the_top_Å": "H 1.85, H 1.86, H 2.07, H 2.10, H 2.31, H 2.50", "next_site_eV": 2.44, "neighbours_there_Å": "H 1.87, H 1.90, H 2.07, H 2.11, H 2.14, N 2.46", "guest_moves_Å": 2.3, "film's_largest_move_Å": 0.7}], "film's_bonds_changed_at_the_end": {"broken": {"Si–H": 1}, "made": {"N–H": 1}}, "lasting_change_in_the_film_eV": -2.69}}}, "doubts": ["Some of these results are doubtful; see the notes after them."], "notes_on_the_results": {"doubts": ["At the highest top in cell 1, the state in r²SCAN, r²SCAN+rVV10, PBEsol, HSE06 and DD-PBE0 has a moment of about 3 μB, but the structure was found with 1.", "In cell 1 the single points put the barrier far from the search's own, so an electronic state probably differs.", "In the single step over the highest top in cell 1, one of the film's atoms moves 2.1 Å, and the guest only 0.4 Å. That may be what frees the guest, or a lower chain may avoid it.", "In the single step over the highest top in cell 2, one of the film's atoms moves 4.0 Å, and the guest only 0.3 Å. That may be what frees the guest, or a lower chain may avoid it.", "The highest top in cell 3 is the highest point of a pull or a band, as no saddle converged, so it's rough.", "In the single step over the highest top in cell 3, one of the film's atoms moves 3.1 Å, and the guest only 0.2 Å. That may be what frees the guest, or a lower chain may avoid it.", "At the highest top in cell 4, the state in PBEsol has a moment of about 3 μB, but the structure was found with 1."]}, "run_times": ["further relaxations at one charge, in r²SCAN at the searches' cutoff, in our DFT code, 4 runs (141 atoms): 170 to 214 s each on one H100.", "a stretch of the search for hops, in r²SCAN at the searches' cutoff, in our DFT code, 10 runs (141 atoms): 97 to 4,233 s each on one H100.", "searches for saddles and their ends with a learned potential, and not DFT, 8 runs (141 atoms): 320 to 643 s each on one shared H100.", "saddles from proposed paths, in r²SCAN at the searches' cutoff, in our DFT code, 4 runs (141 atoms): 425 to 710 s each on one H100.", "bands that could complete a lower chain, in r²SCAN, in our DFT code, with no result as it stopped with an error: 64 s on one H100.", "bands that could complete a lower chain, in r²SCAN at the searches' cutoff, in our DFT code (141 atoms): 2,202 s on 16 vCPUs (Intel Xeon 6975P-C).", "bands that could complete a lower chain, in r²SCAN at the searches' cutoff, in our DFT code, 4 runs (141 atoms): 94 to 214 s each on one H100.", "single points in r²SCAN, with the search for lower states, in our DFT code, 16 runs (140 to 141 atoms): 42 to 867 s each on 8 vCPUs (AMD EPYC 9755).", "single points in r²SCAN, then r²SCAN+rVV10, then PBEsol, with the search for lower states, in our DFT code, 10 runs (141 atoms): 138 to 308 s each on 8 vCPUs (AMD EPYC 9755).", "single points in HSE06, then DD-PBE0, with the search for lower states, in our DFT code, 10 runs (141 atoms): 25 to 66 s each on one H100.", "relaxations of the film with the guest taken out, in r²SCAN at the searches' cutoff, in our DFT code, 4 runs (140 atoms): 235 to 439 s each on 4 vCPUs (AMD EPYC 9755)."]}